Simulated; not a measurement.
{"material": "amorphous SiO₂/largely crystalline HfO₂ with an oxide layer of 50% Sn and 50% Te", "family": "dipole layers between amorphous silica and largely crystalline hafnia", "design": {"dopant": "Sn", "codopant": "Te", "share": 50}, "added_cations_1e14_per_cm2": {"Sn": 3.63, "Te": 3.63}, "method": "Learned potentials made this structure. NEP89 quenched the two films, and PET-MAD relaxed them, and then, with every mass set to 25 u, melted the middle of the stack at 5000 K, held it at 3200 K for 4.5 ps, cooled it to 1400 K in 9 ps and then to 100 K, and relaxed it. r²SCAN at 500 eV (PAW, Γ point, dipole correction) then relaxed it for up to 12 steps, towards 0.12 eV/Å. Atoms tagged 0 stayed where the potentials put them, and those tagged 2 moved as one body. The undoped stacks' and crystalline oxides' values were calculated beforehand in the DFT code, with the same PAW files. A threshold shift is the vacuum step of a blank, which is the same stack with a layer of HfO₂, less this stack's.", "check_against_measurements": "This method missed its check: for six elements, differences between mean shifts were 0.32 V off, where 0.25 was allowed and predicting no change gives 0.44. That supports a large change's direction, and not its size. The other quantities are unchecked. No measured shift was compared for Sn. No measured shift was compared for Te.", "limits": "There is no silicon channel, gate metal or fixed charge, and the layer was put at the interface by hand. The potentials have no explicit long-range electrostatics. PET-MAD's energies favour large dipoles more than r²SCAN's do, so it probably exaggerates differences between layers. The slab's free faces can set its gap. The melt's height is fixed by an assumed volume for each oxide, which the added thickness mostly repeats.", "note": "This is one small glass. Its step scatters from glass to glass by 0.6 to 1.2 V, depending on the layer, so only the mean of many is a prediction. A state's shares are as the DFT code divides it among the atoms, and another division would give other shares.", "zero_of_the_shifts": "The blank only adds HfO₂ to HfO₂, which should shift nothing, yet its vacuum step lies 0.26 ± 0.05 V from that of the stack with no layer, for an unknown cause. So the zero of these shifts is unsure by about that much, and those from the blank were mostly more negative than the measured ones.", "threshold_shift_of_all_cells_V": {"mean": -0.39, "standard_error": 0.078, "cells": 126, "mean_from_the_stack_with_no_layer": -0.134}, "r2SCAN": {"vacuum_step_hafnia_less_silica_eV": 0.394, "slab_gap_eV": 1.524, "highest_filled_state_shares": {"O": 0.71, "Si": 0.01, "Hf": 0.02, "Te": 0.24, "Sn": 0.01}, "lowest_empty_state_shares": {"O": 0.42, "Si": 0.04, "Hf": 0.0, "Te": 0.54, "Sn": 0.0}, "threshold_shift_V": -1.168, "largest_force_left_eV_per_angstrom": 0.11, "dopants": {"Sn": {"effective_coordination_number": 5.23, "oxygen_bond_angstrom": 2.035, "share_of_its_oxygens_on_Si": 0.11, "share_of_its_oxygens_on_Hf": 0.63}, "Te": {"effective_coordination_number": 3.19, "oxygen_bond_angstrom": 1.898, "share_of_its_oxygens_on_Si": 0.31, "share_of_its_oxygens_on_Hf": 0.38}}, "Si_O_Si_bridges": 45, "oxygens_on_one_Si": 6, "O_O_bonds": 0}, "structure_from_the_learned_potentials": {"cell_angstrom": [10.5, 10.5, 30.0], "elements": "O O O O O O Si O O O O Si O Si O O O O O O Si Si O O O Si O O Si Si O O Si O O O Si Si O O O Si O Si O Si O O O O O Si Si Si O O Si Si O Si O Si O Si O O O Si O O O Si O O O Hf O O O Hf Hf Hf O O O Hf Hf O O O O O O O O O O O Hf O O Hf O Hf O Hf O O Hf Hf O O Hf O O Hf Hf Hf O O O O O Hf Hf Hf O O O O O O Hf O O O Hf Hf O O Hf Hf O O O O O O Te O Sn O O O Sn Te O Te Te O Sn O O O O O O Sn", "tags": "100011010110110101000100011010111101001101001011100110001101101100100010121122221211212212122221111112212112212121122112222121111212211211122212111111111111111111111111", "positions_angstrom": [[0.132, 5.665, 12.724], [0.661, 9.747, 8.303], [6.392, 0.08, 6.038], [7.056, 6.276, 7.928], [9.411, 1.346, 11.988], [6.59, 4.358, 9.755], [3.548, 4.322, 8.55], [1.314, 0.432, 12.697], [1.014, 5.761, 5.68], [1.854, 9.254, 10.738], [7.398, 7.378, 15.203], [2.032, 4.522, 5.979], [4.644, 6.656, 11.564], [6.599, 9.395, 10.069], [0.21, 8.219, 6.185], [8.647, 2.11, 9.587], [8.786, 9.761, 7.028], [3.554, 5.377, 9.734], [6.623, 9.384, 8.453], [3.448, 2.837, 9.198], [7.683, 5.137, 8.859], [6.208, 6.999, 11.797], [4.848, 4.446, 7.581], [6.923, 8.059, 6.103], [3.56, 4.6, 5.328], [10.281, 6.171, 9.678], [4.884, 4.024, 11.676], [0.083, 6.417, 8.092], [1.554, 10.302, 9.546], [8.781, 2.547, 8.053], [7.508, 0.082, 10.736], [2.555, 5.068, 12.165], [1.919, 9.45, 12.344], [6.015, 8.083, 13.037], [0.452, 0.403, 5.925], [0.878, 3.054, 12.117], [10.4, 6.648, 6.482], [6.131, 1.59, 6.606], [0.7, 4.943, 10.253], [9.077, 7.785, 13.174], [1.228, 3.154, 5.53], [1.027, 4.642, 11.823], [7.602, 1.926, 7.165], [0.953, 1.858, 6.491], [10.407, 7.388, 10.77], [5.069, 4.354, 5.974], [8.736, 5.764, 9.886], [6.911, 7.879, 10.61], [7.183, 2.698, 11.698], [2.431, 1.623, 7.101], [10.278, 2.245, 7.546], [0.504, 1.512, 11.772], [8.157, 1.558, 11.007], [3.51, 1.493, 8.293], [5.62, 2.829, 5.654], [5.017, 1.381, 7.759], [8.51, 8.39, 14.641], [6.466, 4.122, 11.354], [8.871, 6.285, 5.995], [3.886, 5.255, 11.303], [0.853, 1.112, 10.225], [7.275, 6.494, 6.337], [6.944, 5.559, 12.06], [10.396, 7.269, 12.416], [2.263, 4.556, 7.591], [8.531, 4.134, 7.921], [5.163, 9.733, 10.877], [10.399, 9.663, 6.858], [6.222, 5.468, 5.582], [3.064, 0.186, 9.102], [1.13, 8.196, 12.957], [7.186, 9.444, 6.918], [3.86, 5.848, 17.191], [4.062, 10.284, 24.66], [3.723, 9.315, 20.456], [9.268, 8.21, 20.544], [9.298, 2.638, 22.659], [7.558, 7.844, 24.615], [7.564, 10.287, 24.663], [5.809, 3.885, 24.243], [5.818, 2.88, 20.496], [7.561, 1.227, 23.138], [7.583, 1.504, 20.818], [7.416, 9.184, 20.679], [4.06, 2.591, 24.61], [0.511, 0.266, 19.46], [4.064, 6.472, 23.137], [9.311, 0.108, 22.849], [2.303, 6.791, 19.122], [4.059, 5.035, 24.668], [0.578, 9.31, 20.924], [2.304, 2.631, 22.658], [0.564, 5.031, 24.672], [9.306, 7.885, 22.657], [5.813, 0.108, 22.846], [7.504, 4.02, 20.651], [2.28, 4.271, 19.032], [7.568, 10.04, 17.277], [2.33, 2.91, 20.563], [7.764, 2.375, 17.314], [0.572, 4.016, 20.849], [5.814, 9.137, 24.235], [5.807, 2.635, 22.655], [4.0, 5.543, 19.247], [7.559, 5.036, 24.672], [9.324, 2.962, 20.522], [9.375, 4.439, 18.986], [0.554, 2.589, 24.613], [9.308, 3.886, 24.247], [5.621, 8.2, 20.504], [5.813, 5.356, 22.853], [4.18, 1.496, 20.982], [7.561, 6.475, 23.143], [3.997, 6.786, 21.023], [5.882, 1.505, 15.496], [2.315, 9.134, 24.235], [0.565, 6.469, 23.14], [7.397, 0.122, 19.126], [3.864, 3.067, 16.765], [2.32, 7.88, 22.651], [7.554, 2.593, 24.615], [4.068, 7.842, 24.608], [9.313, 5.359, 22.86], [2.165, 8.088, 20.591], [4.061, 1.222, 23.135], [0.624, 5.471, 19.356], [0.497, 6.708, 21.035], [7.824, 6.678, 20.836], [0.506, 1.528, 21.089], [0.57, 7.84, 24.607], [2.296, 1.352, 19.247], [2.313, 5.353, 22.85], [9.312, 9.138, 24.24], [1.378, 9.282, 18.352], [6.264, 4.369, 15.557], [0.562, 10.28, 24.666], [7.482, 5.482, 19.154], [9.782, 2.679, 16.908], [4.132, 4.039, 20.699], [2.309, 0.105, 22.846], [0.56, 1.221, 23.14], [2.31, 3.885, 24.243], [9.852, 7.209, 18.798], [5.814, 7.884, 22.651], [9.492, 1.311, 15.558], [1.304, 2.244, 16.758], [0.822, 5.827, 17.173], [5.633, 9.612, 19.026], [2.921, 1.598, 16.044], [9.488, 4.243, 15.804], [4.058, 0.368, 19.152], [2.023, 7.693, 15.906], [9.266, 9.8, 19.225], [9.761, 8.518, 15.676], [5.881, 2.97, 16.97], [2.404, 5.85, 16.05], [3.449, 9.405, 12.967], [5.296, 9.809, 12.817], [7.884, 5.374, 15.397], [7.763, 9.804, 14.248], [0.405, 7.981, 17.198], [5.761, 6.732, 19.18], [7.818, 5.796, 17.239], [5.803, 4.226, 18.695], [3.594, 0.245, 17.153], [9.816, 1.84, 18.864], [5.659, 1.666, 18.79], [7.652, 0.673, 15.735]]}, "structure_after_r2SCAN": {"cell_angstrom": [10.5, 10.5, 30.0], "elements": "O O O O O O Si O O O O Si O Si O O O O O O Si Si O O O Si O O Si Si O O Si O O O Si Si O O O Si O Si O Si O O O O O Si Si Si O O Si Si O Si O Si O Si O O O Si O O O Si O O O Hf O O O Hf Hf Hf O O O Hf Hf O O O O O O O O O O O Hf O O Hf O Hf O Hf O O Hf Hf O O Hf O O Hf Hf Hf O O O O O Hf Hf Hf O O O O O O Hf O O O Hf Hf O O Hf Hf O O O O O O Te O Sn O O O Sn Te O Te Te O Sn O O O O O O Sn", "tags": "100011010110110101000100011010111101001101001011100110001101101100100010121122221211212212122221111112212112212121122112222121111212211211122212111111111111111111111111", "positions_angstrom": [[0.126, 5.608, 12.67], [0.661, 9.747, 8.303], [6.392, 0.08, 6.038], [7.056, 6.276, 7.928], [9.403, 1.326, 11.982], [6.588, 4.35, 9.738], [3.548, 4.322, 8.55], [1.297, 0.356, 12.699], [1.014, 5.761, 5.68], [1.891, 9.224, 10.731], [7.462, 7.259, 15.018], [2.032, 4.522, 5.979], [4.623, 6.621, 11.556], [6.597, 9.392, 10.08], [0.21, 8.219, 6.185], [8.661, 2.116, 9.582], [8.786, 9.761, 7.028], [3.545, 5.384, 9.718], [6.623, 9.384, 8.453], [3.448, 2.837, 9.198], [7.683, 5.137, 8.859], [6.179, 6.987, 11.805], [4.848, 4.446, 7.581], [6.923, 8.059, 6.103], [3.56, 4.6, 5.328], [10.3, 6.107, 9.663], [4.872, 3.982, 11.633], [0.083, 6.417, 8.092], [1.563, 10.277, 9.559], [8.781, 2.547, 8.053], [7.561, 0.061, 10.681], [2.542, 5.008, 12.123], [1.946, 9.392, 12.346], [5.943, 8.055, 13.03], [0.452, 0.403, 5.925], [0.894, 2.99, 12.123], [10.4, 6.648, 6.482], [6.131, 1.59, 6.606], [0.672, 4.836, 10.214], [9.068, 7.745, 12.976], [1.228, 3.154, 5.53], [1.018, 4.567, 11.794], [7.602, 1.926, 7.165], [0.953, 1.858, 6.491], [10.508, 7.33, 10.705], [5.069, 4.354, 5.974], [8.74, 5.761, 9.88], [6.876, 7.865, 10.606], [7.18, 2.677, 11.667], [2.431, 1.623, 7.101], [10.278, 2.245, 7.546], [0.499, 1.452, 11.794], [8.164, 1.54, 10.993], [3.51, 1.493, 8.293], [5.62, 2.829, 5.654], [5.017, 1.381, 7.759], [8.52, 8.314, 14.468], [6.458, 4.102, 11.343], [8.871, 6.285, 5.995], [3.88, 5.226, 11.288], [0.848, 1.073, 10.238], [7.275, 6.494, 6.337], [6.922, 5.541, 12.032], [10.433, 7.214, 12.348], [2.263, 4.556, 7.591], [8.531, 4.134, 7.921], [5.206, 9.778, 10.91], [10.399, 9.663, 6.858], [6.222, 5.468, 5.582], [3.064, 0.186, 9.102], [1.169, 8.111, 12.914], [7.186, 9.444, 6.918], [3.919, 5.689, 16.906], [4.105, 10.128, 24.368], [3.762, 9.154, 20.148], [9.323, 8.047, 20.26], [9.341, 2.481, 22.366], [7.601, 7.688, 24.322], [7.607, 10.131, 24.371], [5.852, 3.729, 23.95], [5.844, 2.724, 20.211], [7.604, 1.07, 22.846], [7.609, 1.346, 20.526], [7.462, 9.015, 20.408], [4.102, 2.435, 24.318], [0.532, 0.118, 19.127], [4.107, 6.315, 22.845], [9.354, -0.049, 22.557], [2.334, 6.654, 18.815], [4.101, 4.878, 24.376], [0.651, 9.159, 20.578], [2.347, 2.475, 22.365], [0.607, 4.875, 24.38], [9.349, 7.729, 22.365], [5.856, -0.048, 22.553], [7.533, 3.859, 20.346], [2.321, 4.119, 18.75], [7.627, 9.95, 16.994], [2.358, 2.751, 20.277], [7.752, 2.301, 16.968], [0.599, 3.865, 20.551], [5.856, 8.98, 23.943], [5.85, 2.478, 22.362], [4.035, 5.39, 18.973], [7.602, 4.88, 24.38], [9.358, 2.799, 20.23], [9.413, 4.268, 18.674], [0.597, 2.433, 24.321], [9.351, 3.73, 23.955], [5.672, 8.041, 20.217], [5.856, 5.199, 22.561], [4.225, 1.332, 20.684], [7.604, 6.318, 22.85], [4.032, 6.631, 20.728], [5.85, 1.366, 15.198], [2.358, 8.977, 23.943], [0.608, 6.312, 22.848], [7.452, -0.037, 18.87], [3.819, 2.903, 16.461], [2.363, 7.724, 22.358], [7.596, 2.437, 24.323], [4.111, 7.686, 24.316], [9.355, 5.203, 22.568], [2.221, 7.919, 20.326], [4.104, 1.066, 22.843], [0.659, 5.311, 19.07], [0.542, 6.555, 20.74], [7.884, 6.512, 20.531], [0.537, 1.376, 20.774], [0.612, 7.683, 24.315], [2.345, 1.199, 18.953], [2.356, 5.197, 22.558], [9.355, 8.982, 23.948], [1.382, 9.208, 17.942], [6.248, 4.235, 15.262], [0.605, 10.124, 24.374], [7.509, 5.319, 18.869], [9.784, 2.604, 16.627], [4.164, 3.885, 20.422], [2.352, -0.051, 22.554], [0.603, 1.065, 22.848], [2.353, 3.729, 23.951], [9.902, 7.048, 18.494], [5.857, 7.728, 22.358], [9.469, 1.312, 15.192], [1.283, 2.02, 16.508], [0.886, 5.657, 16.876], [5.685, 9.463, 18.756], [2.898, 1.411, 15.795], [9.528, 4.196, 15.55], [4.106, 0.21, 18.868], [2.102, 7.523, 15.652], [9.301, 9.623, 18.951], [9.825, 8.453, 15.428], [5.841, 2.862, 16.671], [2.466, 5.688, 15.781], [3.465, 9.383, 12.968], [5.305, 9.807, 12.86], [7.888, 5.236, 15.118], [7.751, 9.714, 14.045], [0.466, 7.809, 16.912], [5.801, 6.575, 18.902], [7.792, 5.617, 16.947], [5.803, 4.073, 18.41], [3.638, 0.086, 16.879], [9.78, 1.669, 18.556], [5.68, 1.527, 18.481], [7.663, 0.634, 15.493]]}, "run_times": ["melt and quench of 2 cells with the learned potential PET-MAD, 64 runs (168 atoms): 2,907 to 5,144 s each on 4 vCPUs (AMD EPYC).", "r²SCAN relaxation, 128 runs (168 atoms): 144 to 926 s each on 16 vCPUs (AMD EPYC, Intel Xeon).", "HSE06 single point, 4 runs (168 atoms): 432 to 620 s each on 16 vCPUs (AMD EPYC)."]}